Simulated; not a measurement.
{"material": "amorphous C₅₈H₄₂ at 1.698 g/cm³", "family": "covalent amorphous films", "design": {"base": "C", "second": "H", "second_percent": 42, "third": null, "third_percent": 0, "fourth": null, "fourth_percent": 0, "packing": 69}, "nominal_atomic_percent": {"C": 58.0, "H": 42.0}, "method": "Learned potentials (NEPs) cooled 6 melts of about 143 atoms (starting temperature 4000 K) at 8.8 to 140 K/ps, at the design's density. Of several coolings of each, the amorphous one of lowest energy was annealed by the learned potential PET-MAD. The amorphous ones were 6 from NEP89. r²SCAN+rVV10 then relaxed each glass's atoms at 0 K. Springs hindered gas molecules from forming while it was hot, and where there is Si they also hinder any O from bonding to C or H. The density is an input. So fast a quench leaves far more dangling bonds than a real film has, and the composition may really crystallise or unmix. VASP then calculated the cells in r²SCAN+rVV10 at one k-point, without spin. A cell counts as relaxed if no force is over 0.15 eV/Å. A learned potential proposes how the ions follow a strain or a field, and directions in which it slides are pinned. That can leave one cell's modulus a fifth too high. The moduli are Voigt's averages, an upper bound. Neighbours are counted within 0.4 Å of the sum of their covalent radii but not across four-membered rings, and their means are over the atoms other than hydrogen. The mean bond length averages each kind of bond's median, and leaves out bonds to hydrogen. The formation energy is from the elements' crystals and molecules, whose runs had their own cutoff and k-meshes, with no correction. The electrons' responses are plain r²SCAN's. The spectrum is of independent electrons on a finer mesh, with the empty bands raised by HSE06's shift. The index is at 633 nm, from ε∞ in a finite field, with that spectrum's dispersion. A defect's absorption can pull a cell's index below √ε∞.", "check_against_measurements": {"summary": "Against measurements on deposited films, at their measured densities, this method's mean error, and its root-mean-square error in a change, were: Young's modulus 15% high and 31% (9 cases, and 4 with no value); index 31% high and 76% (10 cases, and 7 with no value); dielectric constant κ 4% low and 23% (13 cases, and 1 with no value). Over amorphous materials of all sorts, they were 1% high and 2% for 50 bond lengths, and 1% high and 13% for 53 coordination numbers. The index did no better than predicting no change. No formation energy or thermal conductivity was compared.", "properties": {"Young's modulus": {"bar": "missed, with an error in a change of 31%, against a bar of 22% and 143% for predicting no change", "least_change_taken_as_resolved": "37%"}, "dielectric constant κ": {"bar": "missed, with an error in a change of 23%, against a bar of 15% and 40% for predicting no change", "least_change_taken_as_resolved": "27%"}, "mean bond length": {"bar": "missed, with an error in a change of 2.7% among films, against a bar of 2% and 22% for predicting no change", "least_change_taken_as_resolved": "4%"}, "mean coordination number": {"bar": "missed, with an error in a change of 13% (15% among films), against a bar of 10% and 69% for predicting no change", "least_change_taken_as_resolved": "17%"}}, "failed": {"refractive index": "an error in a change of 76%, against a bar of 3.5% and 18% for predicting no change"}}, "caution": "Some of these results are doubtful; see the notes after them.", "density_g_per_cm3": {"mean": 1.698, "standard_error": 0.0, "cells": 6}, "youngs_modulus_gpa": {"mean": 92.844, "standard_error": 3.509, "cells": 6}, "mean_coordination": {"mean": 3.344, "standard_error": 0.024, "cells": 6}, "mean_bond_length_angstrom": {"mean": 1.459, "standard_error": 0.01, "cells": 6}, "formation_energy_ev_per_atom": {"mean": 0.122, "standard_error": 0.01, "cells": 6}, "pressure_gpa": {"mean": 3.54, "standard_error": 0.602, "cells": 6}, "reuss_lower_bound_on_youngs_modulus_gpa": 71.028, "neighbours": {"C": {"C": {"number": 2.62, "median_distance_angstrom": 1.459}, "H": {"number": 0.724, "median_distance_angstrom": 1.09}}, "H": {"C": {"number": 1.0, "median_distance_angstrom": 1.09}}}, "notes_on_the_results": {"remarks": ["Cell 1 gave no response to a field. Its ε∞ was very uneven or far too large, as a level in the gap can make it, and is left out.", "Cell 2 gave no response to a field. Its gap in r²SCAN is under 0.25 eV, which is too narrow for a finite field.", "Cell 3 gave no response to a field. Its gap in r²SCAN is under 0.25 eV, which is too narrow for a finite field.", "Cell 4 gave no response to a field. Its ε∞ was very uneven or far too large, as a level in the gap can make it, and is left out.", "The cells together hold free molecules, which a real film might lose: 1 CH4.", "HSE06's highest filled and lowest empty levels at Γ, which may be a defect's, lie 0.62, 0.29, 0.29, 0.28 eV apart in the cells. It puts the six levels on each side of the gap 0.55 eV further apart, on average, than r²SCAN does."]}, "run_times": ["melt and quenches on learned NEPs in LAMMPS, and an anneal on PET-MAD-S 1.6, 6 runs (142 to 143 atoms): 7,592 to 14,676 s each on 4 vCPUs (AMD EPYC).", "r²SCAN+rVV10 relaxation in VASP, 6 runs (142 to 143 atoms): 475 to 2,748 s each on 16 vCPUs (AMD EPYC).", "r²SCAN response to a field in VASP, 2 runs (143 atoms): 2,166 to 2,307 s each on 16 vCPUs (AMD EPYC).", "r²SCAN+rVV10 force constants in VASP, 2 runs (143 atoms): 531 to 1,433 s each on 16 vCPUs (AMD EPYC).", "r²SCAN+rVV10 elastic constants in VASP, 6 runs (142 to 143 atoms): 767 to 1,698 s each on 16 vCPUs (AMD EPYC, Intel Xeon).", "HSE06 levels in VASP, 4 runs (143 atoms): 94 to 474 s each on 16 vCPUs (AMD EPYC).", "r²SCAN optical spectrum in VASP, 4 runs (143 atoms): 269 to 478 s each on 16 vCPUs (AMD EPYC, Intel Xeon).", "r²SCAN response to a field in VASP, with no result, 2 runs: 68 to 83 s each on 16 vCPUs (AMD EPYC)."]}